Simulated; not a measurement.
{"material": "amorphous SiO₂/largely crystalline HfO₂ with an oxide layer of 75% Sn and 25% Mg", "family": "dipole layers between amorphous silica and largely crystalline hafnia", "design": {"dopant": "Sn", "codopant": "Mg", "share": 25}, "added_cations_1e14_per_cm2": {"Mg": 1.81, "Sn": 5.44}, "method": "Learned potentials made this structure. NEP89 quenched the two films, and PET-MAD relaxed them, and then, with every mass set to 25 u, melted the middle of the stack at 5000 K, held it at 3200 K for 4.5 ps, cooled it to 1400 K in 9 ps and then to 100 K, and relaxed it. r²SCAN at 500 eV (PAW, Γ point, dipole correction) then relaxed it for up to 12 steps, towards 0.12 eV/Å. Atoms tagged 0 stayed where the potentials put them, and those tagged 2 moved as one body. The undoped stacks' and crystalline oxides' values were calculated beforehand in the DFT code, with the same PAW files. A threshold shift is the vacuum step of a blank, which is the same stack with a layer of HfO₂, less this stack's.", "check_against_measurements": "This method missed its check: for six elements, differences between mean shifts were 0.32 V off, where 0.25 was allowed and predicting no change gives 0.44. That supports a large change's direction, and not its size. The other quantities are unchecked. No measured shift was compared for Sn.", "limits": "There is no silicon channel, gate metal or fixed charge, and the layer was put at the interface by hand. The potentials have no explicit long-range electrostatics. PET-MAD's energies favour large dipoles more than r²SCAN's do, so it probably exaggerates differences between layers. The slab's free faces can set its gap. The melt's height is fixed by an assumed volume for each oxide, which the added thickness mostly repeats.", "note": "This is one small glass. Its step scatters from glass to glass by 0.6 to 1.2 V, depending on the layer, so only the mean of many is a prediction. A state's shares are as the DFT code divides it among the atoms, and another division would give other shares.", "zero_of_the_shifts": "The blank only adds HfO₂ to HfO₂, which should shift nothing, yet its vacuum step lies 0.26 ± 0.05 V from that of the stack with no layer, for an unknown cause. So the zero of these shifts is unsure by about that much, and those from the blank were mostly more negative than the measured ones. This layer's mean shift is negative from the blank and positive from the stack with no layer, so the calculation doesn't show which way it moves a threshold.", "threshold_shift_of_all_cells_V": {"mean": -0.098, "standard_error": 0.077, "cells": 116, "mean_from_the_stack_with_no_layer": 0.179}, "r2SCAN": {"vacuum_step_hafnia_less_silica_eV": -0.87, "slab_gap_eV": 2.686, "highest_filled_state_shares": {"Si": 0.02, "O": 0.95, "Hf": 0.02, "Sn": 0.01, "Mg": 0.0}, "lowest_empty_state_shares": {"Si": 0.03, "O": 0.57, "Hf": 0.02, "Sn": 0.36, "Mg": 0.01}, "threshold_shift_V": -1.105, "largest_force_left_eV_per_angstrom": 0.11, "dopants": {"Mg": {"effective_coordination_number": 4.36, "oxygen_bond_angstrom": 2.111, "share_of_its_oxygens_on_Si": 0.4, "share_of_its_oxygens_on_Hf": 0.6}, "Sn": {"effective_coordination_number": 4.88, "oxygen_bond_angstrom": 2.03, "share_of_its_oxygens_on_Si": 0.52, "share_of_its_oxygens_on_Hf": 0.35}}, "Si_O_Si_bridges": 41, "oxygens_on_one_Si": 14, "O_O_bonds": 0}, "structure_from_the_learned_potentials": {"cell_angstrom": [10.5, 10.5, 29.0], "elements": "Si Si O O O Si O Si Si O O Si O O Si O O O O O O Si O O Si Si Si Si O O O Si O O O O Si O Si O O O O O Si O O O Si O O Si O Si O O Si O O O Si O Si O O O O O Si O Si O O O O Hf O Hf O Hf O O Hf O Hf Hf O O Hf O O O Hf O Hf O Hf O O O Hf O Hf O Hf Hf O Hf O O O O O O O O O O O O Hf O O O O Hf Hf O O Hf O O O Hf Hf Hf O Hf O O Hf O O O Sn O Sn O O O O Mg Mg O O O Sn O Sn O O Sn O Sn O O", "tags": "0110110001000111101101101011110110011101111111001001001110100000110001002121111122221222211212122111112211122121112121212212121212222122211122111111111111111111111111", "positions_angstrom": [[5.265, 9.789, 6.25], [7.566, 5.816, 9.348], [7.471, 2.56, 18.253], [4.364, 3.748, 6.655], [8.63, 5.219, 10.418], [1.211, 4.286, 12.909], [2.082, 4.79, 7.306], [4.171, 7.804, 8.264], [0.012, 1.104, 6.977], [3.231, 9.146, 11.749], [4.382, 6.175, 7.983], [0.307, 8.926, 5.986], [2.952, 1.602, 7.46], [5.977, 8.846, 12.232], [9.84, 8.6, 11.235], [8.139, 3.597, 12.787], [3.794, 8.248, 14.091], [5.263, 8.869, 7.628], [9.298, 2.698, 10.566], [9.819, 2.395, 16.238], [6.665, 4.502, 8.776], [3.532, 7.611, 11.362], [1.807, 2.938, 9.186], [0.81, 10.486, 6.089], [0.71, 2.342, 15.326], [8.231, 9.89, 6.223], [1.004, 7.086, 12.85], [7.106, 7.737, 11.78], [0.681, 3.09, 13.866], [0.569, 9.651, 11.33], [0.596, 0.721, 8.475], [8.06, 2.501, 11.611], [0.975, 5.701, 13.737], [3.448, 6.298, 5.614], [4.139, 8.991, 5.324], [7.344, 6.634, 12.918], [2.097, 10.282, 11.512], [6.681, 2.648, 10.779], [2.056, 1.378, 8.793], [2.084, 6.931, 11.658], [9.52, 8.257, 9.722], [1.04, 8.265, 13.952], [6.879, 7.014, 10.3], [5.204, 4.236, 13.286], [9.879, 4.194, 10.313], [2.177, 0.521, 12.947], [1.498, 8.148, 5.195], [10.365, 4.466, 8.782], [7.293, 5.799, 16.473], [6.758, 9.815, 5.564], [2.825, 8.132, 7.405], [5.802, 3.448, 9.702], [8.307, 6.558, 8.075], [2.994, 7.885, 5.798], [3.991, 7.85, 9.833], [2.536, 0.604, 10.153], [4.25, 4.761, 12.071], [8.932, 0.849, 6.614], [10.139, 7.223, 12.026], [9.318, 9.075, 5.296], [3.603, 5.219, 6.875], [0.397, 2.699, 6.867], [4.455, 2.186, 7.262], [5.073, 0.924, 6.425], [4.631, 4.163, 10.599], [0.462, 4.425, 11.493], [5.297, 2.321, 8.661], [10.45, 8.149, 7.404], [1.056, 3.74, 7.975], [4.456, 6.389, 11.966], [9.045, 8.014, 8.233], [8.076, 9.159, 7.656], [2.087, 5.66, 23.746], [8.544, 6.763, 16.727], [9.082, 5.66, 23.742], [9.225, 8.376, 18.05], [5.904, 6.234, 15.612], [3.896, 5.858, 19.622], [9.653, 8.902, 16.058], [7.394, 0.754, 19.554], [9.075, 2.85, 23.802], [2.081, 0.409, 23.752], [0.333, 1.701, 23.38], [0.337, 0.448, 21.796], [9.376, 3.102, 18.542], [9.089, 9.539, 22.282], [9.087, 0.411, 23.753], [0.332, 3.174, 21.994], [3.834, 6.949, 23.378], [6.093, 0.212, 17.971], [3.861, 4.591, 18.009], [5.584, 8.099, 23.805], [7.294, 6.176, 19.717], [5.58, 0.409, 23.738], [2.121, 8.508, 18.365], [7.342, 0.442, 21.796], [2.085, 4.287, 22.274], [9.064, 4.525, 19.996], [2.11, 4.475, 20.039], [3.566, 2.152, 18.649], [5.526, 3.225, 18.389], [5.654, 9.81, 20.196], [9.08, 4.285, 22.276], [7.32, 5.696, 21.796], [0.372, 5.893, 19.556], [4.03, 0.596, 19.754], [2.164, 7.057, 19.793], [5.577, 4.289, 22.278], [2.087, 2.852, 23.803], [9.214, 7.009, 19.723], [2.084, 8.102, 23.804], [0.497, 7.147, 17.83], [0.49, 9.61, 18.238], [5.588, 8.925, 16.346], [7.339, 8.42, 21.993], [0.723, 2.032, 18.664], [5.58, 5.657, 23.756], [9.005, 9.707, 20.154], [3.822, 0.44, 21.791], [0.708, 0.676, 15.159], [5.585, 9.531, 22.275], [5.577, 2.85, 23.803], [2.078, 10.052, 20.172], [3.835, 8.416, 21.985], [4.021, 7.22, 17.842], [3.829, 1.7, 23.372], [2.138, 3.454, 18.151], [3.831, 3.164, 21.977], [5.573, 4.571, 20.095], [7.334, 6.949, 23.38], [0.337, 8.42, 21.983], [0.339, 5.697, 21.791], [7.327, 3.17, 21.983], [0.143, 0.395, 19.726], [0.337, 6.953, 23.374], [2.086, 9.538, 22.276], [3.838, 5.693, 21.794], [5.482, 8.682, 18.466], [7.309, 7.979, 18.569], [5.463, 7.121, 19.942], [7.33, 1.703, 23.374], [9.089, 8.099, 23.805], [5.685, 1.885, 19.963], [9.117, 1.805, 20.055], [4.316, 7.51, 15.811], [6.82, 5.175, 17.934], [2.424, 9.747, 14.553], [7.55, 0.182, 15.04], [8.342, 8.885, 11.85], [3.497, 0.501, 15.677], [5.257, 2.476, 16.425], [3.823, 2.381, 15.063], [0.461, 7.512, 15.801], [0.347, 4.52, 18.038], [8.123, 1.006, 12.197], [5.329, 0.932, 13.983], [7.011, 4.894, 13.715], [7.793, 4.607, 15.463], [5.58, 0.467, 16.028], [2.045, 2.961, 16.051], [2.291, 8.369, 16.247], [9.32, 0.326, 16.013], [2.81, 4.174, 12.599], [6.784, 10.448, 13.119], [3.707, 9.753, 18.313], [8.726, 0.124, 17.903]]}, "structure_after_r2SCAN": {"cell_angstrom": [10.5, 10.5, 29.0], "elements": "Si Si O O O Si O Si Si O O Si O O Si O O O O O O Si O O Si Si Si Si O O O Si O O O O Si O Si O O O O O Si O O O Si O O Si O Si O O Si O O O Si O Si O O O O O Si O Si O O O O Hf O Hf O Hf O O Hf O Hf Hf O O Hf O O O Hf O Hf O Hf O O O Hf O Hf O Hf Hf O Hf O O O O O O O O O O O O Hf O O O O Hf Hf O O Hf O O O Hf Hf Hf O Hf O O Hf O O O Sn O Sn O O O O Mg Mg O O O Sn O Sn O O Sn O Sn O O", "tags": "0110110001000111101101101011110110011101111111001001001110100000110001002121111122221222211212122111112211122121112121212212121212222122211122111111111111111111111111", "positions_angstrom": [[5.265, 9.789, 6.25], [7.59, 5.778, 9.326], [7.758, 2.528, 17.929], [4.364, 3.748, 6.655], [8.627, 5.163, 10.412], [1.267, 4.28, 12.827], [2.082, 4.79, 7.306], [4.171, 7.804, 8.264], [0.012, 1.104, 6.977], [3.276, 9.139, 11.678], [4.382, 6.175, 7.983], [0.307, 8.926, 5.986], [2.952, 1.602, 7.46], [6.047, 8.657, 12.168], [9.899, 8.603, 11.211], [8.196, 3.303, 12.758], [3.89, 8.067, 13.781], [5.263, 8.869, 7.628], [9.398, 2.66, 10.479], [10.064, 2.345, 16.045], [6.665, 4.502, 8.776], [3.732, 7.601, 11.422], [1.805, 2.935, 9.186], [0.81, 10.486, 6.089], [0.933, 2.281, 15.118], [8.231, 9.89, 6.223], [1.142, 7.055, 12.7], [7.179, 7.548, 11.767], [0.728, 3.04, 13.689], [0.607, 9.678, 11.28], [0.596, 0.721, 8.475], [8.148, 2.35, 11.468], [1.043, 5.703, 13.65], [3.448, 6.298, 5.614], [4.139, 8.991, 5.324], [7.478, 6.36, 12.78], [2.154, 10.276, 11.436], [6.759, 2.619, 10.702], [2.056, 1.378, 8.793], [2.292, 6.849, 11.604], [9.423, 8.381, 9.722], [1.144, 8.278, 13.742], [6.924, 6.975, 10.252], [5.227, 4.06, 13.258], [9.902, 4.182, 10.297], [2.306, 0.557, 12.832], [1.498, 8.148, 5.195], [10.365, 4.466, 8.782], [7.668, 5.73, 16.205], [6.758, 9.815, 5.564], [2.825, 8.132, 7.405], [5.84, 3.423, 9.683], [8.307, 6.558, 8.075], [2.994, 7.885, 5.798], [4.129, 7.831, 9.849], [2.602, 0.58, 10.085], [4.315, 4.695, 12.037], [8.932, 0.849, 6.614], [10.326, 7.165, 11.794], [9.318, 9.075, 5.296], [3.603, 5.219, 6.875], [0.397, 2.699, 6.867], [4.455, 2.186, 7.262], [5.073, 0.924, 6.425], [4.656, 4.085, 10.577], [0.521, 4.452, 11.421], [5.297, 2.321, 8.661], [10.45, 8.149, 7.404], [1.056, 3.74, 7.975], [4.638, 6.292, 11.937], [9.045, 8.014, 8.233], [8.076, 9.159, 7.656], [2.395, 5.614, 23.394], [8.974, 6.624, 16.418], [9.391, 5.614, 23.391], [9.525, 8.374, 17.823], [6.25, 6.144, 15.324], [4.195, 5.816, 19.282], [9.82, 8.858, 15.811], [7.68, 0.736, 19.229], [9.384, 2.804, 23.45], [2.39, 0.363, 23.4], [0.642, 1.655, 23.028], [0.646, 0.402, 21.445], [9.668, 3.072, 18.219], [9.397, 9.493, 21.931], [9.396, 0.365, 23.402], [0.641, 3.128, 21.642], [4.143, 6.904, 23.027], [6.381, 0.164, 17.609], [4.159, 4.558, 17.657], [5.892, 8.054, 23.454], [7.586, 6.151, 19.401], [5.888, 0.363, 23.387], [2.404, 8.493, 18.044], [7.65, 0.396, 21.444], [2.394, 4.241, 21.923], [9.376, 4.495, 19.666], [2.418, 4.437, 19.694], [3.87, 2.106, 18.298], [5.815, 3.18, 18.046], [5.966, 9.768, 19.829], [9.388, 4.239, 21.925], [7.629, 5.65, 21.445], [0.667, 5.852, 19.235], [4.33, 0.549, 19.405], [2.485, 7.018, 19.457], [5.886, 4.243, 21.927], [2.395, 2.806, 23.451], [9.495, 6.973, 19.44], [2.393, 8.056, 23.453], [0.772, 7.144, 17.576], [0.794, 9.626, 17.882], [5.823, 8.887, 15.935], [7.647, 8.374, 21.642], [1.042, 2.026, 18.378], [5.888, 5.612, 23.405], [9.332, 9.641, 19.802], [4.131, 0.394, 21.439], [0.924, 0.62, 14.975], [5.894, 9.485, 21.924], [5.885, 2.804, 23.451], [2.382, 10.001, 19.814], [4.144, 8.37, 21.634], [4.325, 7.166, 17.471], [4.138, 1.654, 23.021], [2.443, 3.421, 17.809], [4.14, 3.118, 21.626], [5.865, 4.528, 19.75], [7.642, 6.903, 23.029], [0.646, 8.374, 21.632], [0.647, 5.651, 21.44], [7.635, 3.124, 21.632], [0.452, 0.383, 19.388], [0.646, 6.907, 23.023], [2.394, 9.492, 21.925], [4.147, 5.647, 21.443], [5.785, 8.635, 18.093], [7.6, 7.906, 18.161], [5.751, 7.098, 19.591], [7.638, 1.657, 23.023], [9.398, 8.054, 23.454], [5.97, 1.845, 19.617], [9.411, 1.768, 19.729], [4.606, 7.409, 15.465], [7.134, 5.149, 17.648], [2.592, 9.692, 14.368], [7.798, 0.169, 14.756], [8.439, 8.71, 12.006], [3.749, 0.48, 15.354], [5.535, 2.462, 16.053], [4.131, 2.364, 14.605], [0.548, 7.371, 15.55], [0.654, 4.497, 17.701], [8.243, 0.785, 11.793], [5.584, 0.862, 13.647], [7.093, 4.654, 13.641], [8.098, 4.461, 15.272], [5.802, 0.454, 15.705], [2.309, 2.912, 15.728], [2.504, 8.329, 15.956], [9.538, 0.281, 15.755], [2.868, 4.152, 12.558], [7.019, 10.272, 12.895], [4.014, 9.7, 17.968], [9.008, 0.111, 17.64]]}, "run_times": ["melt and quench of 2 cells with the learned potential PET-MAD, 64 runs (166 atoms): 2,126 to 6,181 s each on 4 vCPUs (AMD EPYC, Intel Xeon).", "r²SCAN relaxation, 127 runs (166 atoms): 137 to 1,280 s each on 16 vCPUs (AMD EPYC, Intel Xeon).", "HSE06 single point, 4 runs (166 atoms): 487 to 764 s each on 16 vCPUs (AMD EPYC, Intel Xeon)."]}